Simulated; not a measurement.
{"formula": "C6H9N15O4", "space_group": "P-1", "property": "Bader charges", "method": {"name": "r²SCAN+rVV10, with Bader's analysis of the density", "program": "our DFT code", "known_error": "In our tests on over 100 crystals, our DFT code's and VASP's mean charges of an element differed by 0.01 e in the median, and by about 0.3 e at most, in perchlorates, where our DFT code's match a calculation with all the electrons."}, "notes": ["Sites are numbered by element in the order of the structure's list, and are given only where an element's atoms differ by 0.05 e or more.", "A Bader charge is not an oxidation state: in a salt it's usually smaller, and in an alloy it also counts how the atoms share the space.", "Our own script averages the atoms' charges, and gives any maximum of the density on a bond between two like atoms of a non-metal or metalloid to those atoms."], "caution": "The crystal's structure or ground state is in some doubt; see the notes after the results.", "values": {"mean_charges_e": {"C": 1.24, "H": 0.5, "O": -0.51, "N": -0.66}, "charges_of_unlike_sites_e": {"C1": 1.78, "C2": 0.57, "C3": 1.66, "C4": 0.86, "C5": 0.9, "C6": 1.67, "H1": 0.52, "H2": 0.51, "H3": 0.53, "H4": 0.46, "H5": 0.56, "H6": 0.51, "H7": 0.44, "H8": 0.5, "H9": 0.5, "N1": -0.92, "N2": -1.33, "N3": 0.27, "N4": -1.36, "N5": -0.94, "N6": -0.71, "N7": -0.79, "N8": -0.72, "N9": 0.27, "N10": -0.64, "N11": -0.87, "N12": -0.62, "N13": -1.33, "N14": -0.14, "N15": -0.08}, "mean_basin_volumes_Å3": {"C": 6.1, "H": 2.7, "O": 15.4, "N": 12.5}}, "structure": {"cell": {"a": 6.176, "b": 9.284, "c": 11.095, "alpha": 87.82, "beta": 81.42, "gamma": 82.85}, "sites": [["C", "2i", 0.0095, 0.2165, 0.0448], ["C", "2i", 0.1481, 0.262, 0.5931], ["C", "2i", 0.1718, 0.7716, 0.2589], ["C", "2i", 0.1764, 0.4089, 0.5711], ["C", "2i", 0.2595, 0.2008, 0.4839], ["C", "2i", 0.3262, 0.6653, 0.9096], ["H", "2i", 0.0923, 0.3722, 0.9081], ["H", "2i", 0.0987, 0.086, 0.707], ["H", "2i", 0.1864, 0.0281, 0.0965], ["H", "2i", 0.2242, 0.8279, 0.704], ["H", "2i", 0.3081, 0.5884, 0.3655], ["H", "2i", 0.3193, 0.14, 0.9813], ["H", "2i", 0.3714, 0.916, 0.7815], ["H", "2i", 0.3684, 0.4419, 0.1092], ["H", "2i", 0.4224, 0.3234, 0.2311], ["O", "2i", 0.0163, 0.505, 0.7528], ["O", "2i", 0.169, 0.6467, 0.6127], ["O", "2i", 0.2286, 0.9643, 0.5312], ["O", "2i", 0.3595, 0.0211, 0.3451], ["N", "2i", 0.0185, 0.6664, 0.0261], ["N", "2i", 0.0423, 0.1923, 0.6919], ["N", "2i", 0.1168, 0.5271, 0.65], ["N", "2i", 0.1842, 0.1191, 0.0413], ["N", "2i", 0.1844, 0.7848, 0.8791], ["N", "2i", 0.2197, 0.8831, 0.7824], ["N", "2i", 0.2277, 0.5902, -0.0006], ["N", "2i", 0.2697, 0.8437, 0.165], ["N", "2i", 0.2846, 0.0544, 0.451], ["N", "2i", 0.2886, 0.4292, 0.458], ["N", "2i", 0.3213, 0.6699, 0.2973], ["N", "2i", 0.3382, 0.3028, 0.405], ["N", "2i", 0.4636, 0.3562, 0.1424], ["N", "2i", 0.481, 0.7844, 0.1489], ["N", "2i", 0.4842, 0.3204, 0.7742]], "relaxed_in": "r²SCAN+rVV10", "starting_structure": "a measured one from the Crystallography Open Database"}, "ground_state": {"method": "r²SCAN+rVV10", "program": "our DFT code", "energy_above_hull_meV_per_atom": 409, "magnetic_order": "none"}, "notes_on_the_results": {"notes": ["The remaining notes are on the crystal's structure and ground state.", "In our tests on crystals of molecules, so narrow a gap in r²SCAN+rVV10 was typically 25 to 40% narrower than HSE06's, which may itself be too narrow."]}, "run_times": {"this_property": ["Our DFT code, r²SCAN+rVV10 single point with Bader charges (68 atoms, 72 k-points): 43 s on 16 vCPUs (AMD EPYC)."]}}